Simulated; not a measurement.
{"formula": "Cu2InBSe4", "space_group": "I-4", "property": "refractive index and optical absorption", "method": {"name": "r²SCAN by independent particles, moved to HSE06's gap, without excitons, local fields, phonons or spin–orbit coupling", "program": "dft", "known_error": "In our tests on 54 crystals with direct gaps over 1.2 eV, it missed the refractive index measured below the gap by 3% on average, while Abbe numbers were about a quarter too high, and absorption near the edge was often only half the measured."}, "notes": ["The onsets share the error of HSE06's gap. In our tests on 80 compounds of Cu or Ag, HSE06 missed the measured gap by 0.35 eV on average, and was usually too narrow.", "The remaining notes are on the crystal's structure and ground state.", "r²SCAN puts Cu's and Ag's filled d levels too high, so such a compound's gap is typically 0.6 to 1.1 eV too narrow, and can close."], "caution": "Some of these results are doubtful; see the notes after them.", "structure": {"cell": {"a": 5.515, "c": 10.827}, "sites": [["Cu", "2a", 0, 0, 0], ["Cu", "2c", 0, 0.5, 0.25], ["In", "2b", 0, 0, 0.5], ["B", "2d", 0, 0.5, 0.75], ["Se", "8g", 0.2059, 0.2615, 0.8579]], "relaxed_in": "r²SCAN", "starting_structure": "a calculated one from the Open Quantum Materials Database"}, "values": {"refractive_index_at_long_wavelengths": 2.86, "electronic_permittivity": 8.18, "refractive_index_at_589_nm": 3.26, "refractive_index_at_589_nm_by_polarisation": {"across c": 3.24, "along c": 3.29}, "birefringence_at_long_wavelengths": 0.01, "birefringence_at_589_nm": 0.047, "abbe_number": null, "onset_of_direct_absorption_at_1_per_μm_eV": 1.75, "onset_above_band_gap_eV": 0.03, "onset_of_direct_absorption_at_10_per_μm_eV": 2.64, "direct_absorption_at_589_nm_per_μm": 4.1, "efficiency_of_an_ideal_solar_cell_0.5_μm_thick_by_direct_absorption_percent": 27.0}, "ground_state": {"method": "r²SCAN", "program": "dft", "energy_above_hull_meV_per_atom": 51, "magnetic_order": "none"}, "notes_on_the_results": {"notes": ["Every transition is moved up by 0.75 eV, which makes the least direct gap 1.72 eV, as in HSE06. That is also its band gap.", "The transition across r²SCAN's least direct gap, at Γ, is allowed: its Kane energy 2|p|²/m is 4.60 eV, as a mean over polarisations (6.9 across c and 0.00 along c). That is summed over the 2 transitions within about 0.03 eV of the lowest. Another strong transition lies only 0.03 eV higher, and isn't counted.", "The polarisations' onsets lie close together: their spread, from where one reaches 1 per μm to where all do, is 0.03 eV.", "Up to 9 eV, the mean ε₂, smoothed, has peaks of 9.0 at 3.0 eV, 8.6 at 4.5 eV and 12 at 5.8 eV.", "Light of 589 nm lies above the direct gap, so the index there is the real part of a complex one, which we haven't tested and which can change fast with the wavelength. The mean index rises by 0.3164 from 656 to 486 nm, for an Abbe number of 7.1, which doesn't count, since the crystal absorbs at or near those wavelengths.", "Sunlight (AM1.5G) offers 22.0 mA/cm² above the band gap of 1.72 eV, of which a film 500 nm thick on a mirror, with no reflection at its front, absorbs 20.7. With only the radiative loss of a perfect absorber with that gap, a film's efficiency would be 27.0%.", "Spin–orbit coupling, which is left out, narrows the band gap by 0.06 eV, and may move the onsets by as much."]}, "run_times": {"this_property": ["HSE06 single point with band energies (8 atoms, 5×5×5 k-mesh, bands at 2 k-points): 38 s on 16 vCPUs (AMD EPYC).", "r²SCAN single point with independent-particle optics, 2 runs (8 atoms, 200 k-points): 15 s (1 k-point for the optics, 12 empty bands) and 5.4 min (32 empty bands) on 4 vCPUs (AMD EPYC).", "Together these used 33 vCPU-minutes."]}}